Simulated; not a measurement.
{"formula": "MoCr3Ga2C2", "space_group": "P3m1", "property": "magnetic ground state among collinear orders", "method": {"name": "r²SCAN", "program": "dft", "known_error": "On metals of V to Ni other than oxides and halides in our tests, it told rightly whether a magnet has a net moment or is an antiferromagnet in 82 of 96, made strong magnets' net moments 14% too large on average, and gave moments to 13 of 22 that have no magnetic order. Its competing phases and elements may have used any of our builds. Put on one zero, their energies agreed within 0.13 meV per atom in nine of ten, but about one magnetic run in fifty ended in another state."}, "notes": ["The moments are spins alone, and a site's is that within a sphere whose radius is about 0.4 of its atom's shortest bond.", "A label such as Cr1 counts that element's sites, in the structure's order.", "The polarisation is averaged over about 0.1 eV.", "Moments that are too large can reverse the polarisation's sign, as they do in iron.", "r²SCAN puts the magnetic metals Cr, Fe and Co too low in energy beside many of their compounds, so one that has been made can seem unstable, most of all where that element is among its competing phases.", "In our tests r²SCAN made most magnetic metals' net moments too large, a few by over half. A weak moment can be several times too large, and even a large one may not be real."], "caution": "Some of these results are doubtful; see the notes after them.", "values": {"magnetic_order": "ferrimagnetic", "kind_of_order_is_decided_in_this_method": false, "net_moment_μB_per_formula_unit": 1.69, "magnetisation_T": 0.2, "site_moments_μB": {"Mo": -0.07, "Cr1": -2.08, "Cr2": 1.88, "Cr3": 1.95, "Ga1": -0.1, "Ga2": 0.03, "C2": -0.12}, "spin_polarisation_at_fermi_level_percent": 42, "list_of_orders": [{"order": "the ground state's order (spins opposed in all of the Cr1–Cr2 pairs at 2.66 Å, none of the Cr2–Cr3 pairs at 4.13 Å and all of the Cr1–Cr3 pairs at 6.79 Å)", "energy_meV_per_magnetic_atom": -75}, {"order": "spins opposed in all of the Cr1–Cr2 pairs at 2.66 Å, none of the Cr2–Cr3 pairs at 4.13 Å and none of the Cr1–Cr3 pairs at 6.79 Å", "energy_meV_per_magnetic_atom": -73}, {"order": "spins opposed in all of the Cr1–Cr2 pairs at 2.66 Å, all of the Cr2–Cr3 pairs at 4.13 Å and none of the Cr1–Cr3 pairs at 6.79 Å", "energy_meV_per_magnetic_atom": -11.7}, {"order": "parallel spins (0.4 to 2.0 μB on Cr)", "energy_meV_per_magnetic_atom": 0}]}, "structure": {"cell": {"a": 2.986, "c": 12.729}, "sites": [["Mo", "1a", 0, 0, 0], ["Cr", "1a", 0, 0, 0.3355], ["Cr", "1b", "1/3", "2/3", 0.4971], ["Cr", "1b", "1/3", "2/3", 0.8227], ["Ga", "1a", 0, 0, 0.6606], ["Ga", "1b", "1/3", "2/3", 0.1684], ["C", "1c", "2/3", "1/3", 0.4165], ["C", "1c", "2/3", "1/3", 0.9022]], "relaxed_in": "r²SCAN", "starting_structure": "a calculated one from the Open Quantum Materials Database"}, "ground_state": {"method": "r²SCAN", "program": "dft", "energy_above_hull_meV_per_atom": 1}, "notes_on_the_results": {"notes": ["By their coarse meshes of k-points, the list's energies can be several meV off.", "The magnetic order is undecided, since the lowest states are too close to rank with confidence. One of them has opposed spins and no net moment, and the values are for another. Spins are opposed in all of the Cr1–Cr2 pairs at 2.68 Å and in none of the Cr1–Cr1 pairs at 2.99 Å.", "This is the lowest state found from 23 collinear starts. The list's distances and energies, per Cr, are from rougher runs with fewer k-points, on the structure relaxed from parallel spins. With the two compared states relaxed and with the full k-points, this state lies 87 meV per Cr below parallel spins. The list leaves out further states, from −11.3 up."]}}